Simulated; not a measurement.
{"film": "amorphous SiO₂ of low density", "guest": "Zr", "method": "Plane-wave PAW DFT in our DFT code, at Γ, in fixed periodic cells with one added atom of the guest. Many starts were proposed by a learned potential, and r²SCAN found every structure here, with a cutoff of 330 eV, coarse grids and a held total spin. Energies are single points at those structures, with a free spin and the program's search for lower electronic states, in r²SCAN, r²SCAN+rVV10 and PBEsol at 570 eV, and in HSE06 and DD-PBE0 at 510 eV. (The cutoffs are smooth, and the program's warnings quote their upper ends, 10% higher.) Another method may prefer another site, spin or path than r²SCAN's. DD-PBE0 is PBE0 with 1/ε∞ of exact exchange, here 0.51. A full shell with a wide gap was tested for a magnetic state only in r²SCAN. There is no spin–orbit coupling, and no thermal or zero-point term. A cell's highest filled and lowest empty Kohn–Sham levels are given where they lie at the guest, shifted for its images, which can put them outside the gap.", "cells": "The film is modelled by 5 periodic cells, with no surface, which were chosen from 12 for a low energy and a wide gap. Each was built from chosen groups, with no dangling bond, by Wooten, Winer and Weaire's bond switching on our own rough springs, at a chosen 1.8 g/cm³, so its chemistry is assumed, and a deposited film has more defects. The learned potential PET-MAD-S 1.6 then relaxed each, with or without a brief anneal, and kept whichever of 60 or more local disturbances lowered it, and r²SCAN+rVV10 relaxed it to zero stress. This record uses 2 of them.", "check_against_measurements": "We found no measured energy of solution or charge level to check these against. Ten ions' bonds in silica, two silicate glasses and As₂Se₃ were a mean of 3.7% from those in X-ray absorption, and mostly too long, which missed our mark of 3%. The measured ions have compensating charges nearby, which these lack, and six are in a glass of another composition.", "known_errors": "Cells scatter by a median 0.14 eV, and in 10 trials another seed's first search moved the stablest energy by a mean of 0.15 eV (each about 6% of a typical one), and at worst by 0.65 eV. In cells four times as large, 9 energies at charge +1 moved by a mean of 0.02 eV (about 1%), 16 at +2 by 0.10 eV (2%), and 10 at higher charges by 0.25 eV (5%), and at worst by 0.53 eV. About a tenth of charged sites have a potential that is centred away from the guest, and can be further off. VASP's r²SCAN, at the same structures, differed from 21 energies of solution by a mean of 0.04 eV (1.5%). A search twice as hard found a site over 0.1 eV lower for 16 of 81 charges, and ended that much higher for 3. Real films have rarer and deeper sites, and other defects, than a few small cells do, and their density may differ.", "film_alone": {"atoms_in_a_cell": {"Si": 36, "O": 72}, "density_g_per_cm3": 1.97, "r²SCAN_permittivity_at_Γ_as_a_median_of_three_cells": {"static": 3.31, "optical": 1.98}, "gap_at_Γ_eV": {"r²SCAN": 6.48, "r²SCAN+rVV10": 6.36, "PBEsol": 5.73, "HSE06": 7.53, "DD-PBE0": 10.99}}, "definitions": "An energy of solution is that of moving one atom from its own crystal (hcp Zr, relaxed in each semilocal method on a dense mesh), or from the vacuum, to the lowest site found in a cell. Any electrons go to or from the middle of that method's gap. A real contact sets another Fermi level, and each eV higher adds the charge × 1 eV, so a negative energy needn't mean that the metal dissolves. A charge is the whole cell's, and needn't be the guest's oxidation state. Its images are corrected by Kumagai and Oba's scheme. Charges from 0 to +2 were tried. A learned potential relaxed over 100 starts in a cell, in its voids and its bonds, and at each charge r²SCAN relaxed the lowest few and some others. The guest replaces no atom, so a slow reaction with the film could end lower. A charge has values only if r²SCAN leaves no loose electron, hole or spin in the film in at least half of the cells, though the film's own bonds may take up or give a pair of electrons. A level under 0 or over the gap lies in a band. Two of the film's atoms count as bonded up to 0.33 Å over their covalent radii's sum, unless both are Si, Ge, B or P and they share two or more N, O or C neighbours. A bond is listed as broken or made only if their distance also changes by over 0.5 Å, and a metal's contacts with metals, Si or Ge aren't listed.", "stablest_charge_at_mid-gap": {"r²SCAN": "+1", "r²SCAN+rVV10": "+1", "PBEsol": "+1", "HSE06": "+1", "DD-PBE0": "+1"}, "its_mean_energy_of_solution_eV": {"from_its_crystal": {"r²SCAN": 1.27, "r²SCAN+rVV10": 1.18, "PBEsol": 1.54}, "from_the_free_atom": {"r²SCAN": -4.4, "r²SCAN+rVV10": -4.78, "PBEsol": -5.25, "HSE06": -4.73, "DD-PBE0": -5.0}}, "references'_moments_μB": {"the_free_atom": 4.0}, "mean_charge_levels_over_the_valence_edge_eV": {"r²SCAN": {"+2/+1": 2.34, "+1/0": 3.75}, "r²SCAN+rVV10": {"+2/+1": 2.38, "+1/0": 3.77}, "PBEsol": {"+2/+1": 2.27, "+1/0": 3.36}, "HSE06": {"+2/+1": 3.08, "+1/0": 4.61}, "DD-PBE0": {"+2/+1": 4.88, "+1/0": 7.04}}, "methods_agree_on": {"the_stablest_charge": true, "the_sign_from_its_crystal": true, "the_sign_from_the_free_atom": true}, "by_charge": {"0": {"mean_from_its_crystal_eV": {"r²SCAN": 1.78, "r²SCAN+rVV10": 1.76, "PBEsol": 2.03}, "mean_from_the_free_atom_eV": {"r²SCAN": -3.89, "r²SCAN+rVV10": -4.2, "PBEsol": -4.76, "HSE06": -3.88, "DD-PBE0": -3.45}, "r²SCAN_lowest_sites": {"cell 1": {"from_its_crystal_eV": 1.65, "film's_bonds_changed": {"broken": {"Si–O": 3}}, "neighbours_Å": "O 1.95, O 1.96, O 1.97, O 2.26", "guest's_Bader_charge_e": 2.43, "cell's_moment_μB": 0.0, "guest's_Hirshfeld_moment_μB": 0.03, "highest_filled_level": {"over_the_film's_valence_edge_eV": 3.2, "share_on_the_guest": 0.21}, "lowest_empty_level": {"over_the_film's_valence_edge_eV": 4.8, "share_on_the_guest": 0.18}, "atoms_within_3.6_Å_of_the_guest_xyz": "O 0.41 1.67 -0.91; O 0.38 0.43 1.87; O -1.90 -0.42 -0.30; O 0.44 -2.22 -0.10; Si 1.64 -1.70 -1.34; Si -2.83 -1.59 -0.90; Si 0.43 2.46 -2.30; Si 0.24 1.50 3.07; Si 0.46 -3.19 1.23"}, "cell 2": {"from_its_crystal_eV": 1.91, "film's_bonds_changed": {"broken": {"Si–O": 3}}, "neighbours_Å": "O 1.94, O 1.98, O 2.05, O 2.36, Si 2.77", "guest's_Bader_charge_e": 2.45, "cell's_moment_μB": 0, "highest_filled_level": {"over_the_film's_valence_edge_eV": 2.08, "share_on_the_guest": 0.22}, "lowest_empty_level": {"over_the_film's_valence_edge_eV": 5.32, "share_on_the_guest": 0.61}, "atoms_within_3.6_Å_of_the_guest_xyz": "O -0.41 0.35 1.86; O -1.61 -1.09 -0.36; O 1.42 1.01 -1.08; O -0.53 2.27 -0.35; Si 2.11 -1.55 0.89; Si 0.99 2.56 -1.21; Si -1.44 -0.53 2.74; Si -2.94 -1.51 0.49; O -2.85 -0.71 1.91; Si -2.07 2.78 -0.50"}}}, "+1": {"mean_from_its_crystal_eV": {"r²SCAN": 1.27, "r²SCAN+rVV10": 1.18, "PBEsol": 1.54}, "mean_from_the_free_atom_eV": {"r²SCAN": -4.4, "r²SCAN+rVV10": -4.78, "PBEsol": -5.25, "HSE06": -4.73, "DD-PBE0": -5.0}, "r²SCAN_lowest_sites": {"cell 1": {"from_its_crystal_eV": 1.4, "charge_correction_in_that_eV": 0.48, "film's_bonds_changed": {"broken": {"Si–O": 1}}, "neighbours_Å": "O 1.93, O 2.19, O 2.24, O 2.28, O 2.49, O 2.53", "guest's_Bader_charge_e": 2.17, "cell's_moment_μB": 1.0, "guest's_Hirshfeld_moment_μB": 0.85, "highest_filled_level": {"over_the_film's_valence_edge_eV": 2.74, "share_on_the_guest": 0.76}, "lowest_empty_level": {"over_the_film's_valence_edge_eV": 4.08, "share_on_the_guest": 0.65}, "atoms_within_3.6_Å_of_the_guest_xyz": "O -1.30 1.42 0.14; O -0.74 -1.86 0.87; O 0.80 -1.81 -1.06; O 1.67 -1.17 1.01; O 0.79 0.82 2.22; O -1.15 -0.58 -2.18; Si 0.87 -2.68 0.49; Si -0.09 -1.84 -2.41; Si 1.84 -0.43 2.45; Si -1.50 2.84 0.88; Si 1.15 2.42 2.20; Si -2.23 -2.25 1.42"}, "cell 2": {"from_its_crystal_eV": 1.14, "charge_correction_in_that_eV": 0.47, "film's_bonds_changed": {"broken": {"Si–O": 2}, "made": {"Si–Si": 1}}, "neighbours_Å": "O 1.90, O 1.93, O 2.25, O 2.36", "cell's_moment_μB": 1.0, "guest's_Hirshfeld_moment_μB": 0.88, "highest_filled_level": {"over_the_film's_valence_edge_eV": 2.13, "share_on_the_guest": 0.78}, "lowest_empty_level": {"over_the_film's_valence_edge_eV": 4.22, "share_on_the_guest": 0.71}, "atoms_within_3.6_Å_of_the_guest_xyz": "O 0.51 -0.55 1.74; O -0.54 -1.75 -0.62; O 1.03 1.99 -0.20; O 0.69 0.55 -2.19; Si 1.38 2.03 -1.84; Si 0.48 -1.98 2.54; Si -0.83 -2.58 -1.97; O -0.92 -1.40 -3.10; Si 0.40 -0.55 -3.48"}}}, "+2": {"mean_from_its_crystal_eV": {"r²SCAN": 2.17, "r²SCAN+rVV10": 1.98, "PBEsol": 2.13}, "mean_from_the_free_atom_eV": {"r²SCAN": -3.5, "r²SCAN+rVV10": -3.98, "PBEsol": -4.66, "HSE06": -4.04, "DD-PBE0": -4.39}, "r²SCAN_lowest_sites": {"cell 1": {"from_its_crystal_eV": 2.14, "charge_correction_in_that_eV": 1.8, "film's_bonds_changed": {"broken": {"Si–O": 2}}, "neighbours_Å": "O 1.87, O 1.91, O 2.23, O 2.30, O 2.40, O 2.42", "guest's_Bader_charge_e": 2.66, "cell's_moment_μB": 0, "lowest_empty_level": {"over_the_film's_valence_edge_eV": 2.36, "share_on_the_guest": 0.15}, "atoms_within_3.6_Å_of_the_guest_xyz": "O -0.85 -1.47 0.79; O -1.10 1.55 0.05; O 1.07 -1.50 -1.26; O 1.99 -0.86 0.77; O 0.89 0.90 2.03; O -0.98 -0.41 -2.17; Si 0.07 -1.66 -2.58; Si 2.03 -0.26 2.32; Si 2.14 -2.27 -0.18; Si -2.27 -2.03 1.39; Si -1.39 2.98 0.80; Si 1.25 2.54 2.11"}, "cell 2": {"from_its_crystal_eV": 2.2, "charge_correction_in_that_eV": 1.76, "film's_bonds_changed": {"broken": {"Si–O": 2}}, "neighbours_Å": "O 1.87, O 1.96, O 2.27, O 2.36, O 2.44, O 2.56", "guest's_Bader_charge_e": 2.69, "cell's_moment_μB": 0, "highest_filled_level": {"over_the_film's_valence_edge_eV": -0.82, "share_on_the_guest": 0.02}, "lowest_empty_level": {"over_the_film's_valence_edge_eV": 2.45, "share_on_the_guest": 0.68}, "atoms_within_3.6_Å_of_the_guest_xyz": "O -1.38 -0.69 1.05; O 1.48 -0.22 1.27; O -0.23 1.98 1.09; O -0.28 1.52 -1.79; O -1.36 -1.13 -1.68; O 0.63 -2.32 -0.90; O 1.76 0.19 -2.64; Si -0.87 -2.71 -1.45; Si 0.87 1.89 2.54; O -2.26 2.44 -0.37; Si -1.86 2.18 -1.92; Si 0.89 1.51 -3.01; O 0.03 0.82 3.41; Si -1.61 2.95 1.04; Si -2.62 -1.15 2.07; Si 2.70 -0.94 2.19"}}}}, "doubts": ["The cells are too small for a higher charge, which may be stabler.", "Some of these results are doubtful; see the notes after them."], "notes_on_the_results": {"doubts": ["At charge 0 in cell 1, the state in r²SCAN, r²SCAN+rVV10, PBEsol, HSE06 and DD-PBE0 has a moment of about 0 μB, but the structure was found with 2."]}, "run_times": ["the guest's starting places, by geometry alone, 2 runs: 11 s each on 4 vCPUs (AMD EPYC 9755).", "relaxations with a learned potential, and not DFT, 12 runs (109 atoms): 5 to 21 s each on one shared H100.", "relaxations at each charge, in r²SCAN at the searches' cutoff, in our DFT code, 2 runs (109 atoms): 120 to 179 s each on one H100.", "single points in r²SCAN, then r²SCAN+rVV10, then PBEsol, with the search for lower states, in our DFT code, 8 runs (108 to 109 atoms): 68 to 680 s each on 8 vCPUs (AMD EPYC, AMD EPYC 9755, Intel Xeon).", "single points in HSE06, then DD-PBE0, with the search for lower states, in our DFT code, 2 runs (108 atoms): 13 to 14 s each on one H200.", "single points in HSE06, then DD-PBE0, with the search for lower states, in our DFT code, 6 runs (109 atoms): 29 to 40 s each on one H100.", "relaxations of the film with the guest taken out, in r²SCAN at the searches' cutoff, in our DFT code, 2 runs (108 atoms): 407 to 424 s each on 4 vCPUs (AMD EPYC 9755).", "relaxations at each charge, in r²SCAN at the searches' cutoff, in our DFT code (109 atoms): 326 s on 4 vCPUs (AMD EPYC 9755).", "the free atom in r²SCAN, in our DFT code (1 atoms): 1,480 s on 8 vCPUs (AMD EPYC 9755).", "the free atom in r²SCAN+rVV10, in our DFT code (1 atoms): 1,393 s on 8 vCPUs (AMD EPYC 9755).", "the free atom in PBEsol, in our DFT code (1 atoms): 1,204 s on 8 vCPUs (AMD EPYC 9755).", "the free atom in HSE06, in our DFT code (1 atoms): 2,988 s on 8 vCPUs (AMD EPYC 9755).", "the free atom in DD-PBE0, in our DFT code (1 atoms): 5,255 s on 8 vCPUs (AMD EPYC 9755).", "the guest's own crystal, relaxed in r²SCAN, in our DFT code (2 atoms): 22 s on 8 vCPUs (AMD EPYC 9755).", "the guest's own crystal, relaxed in r²SCAN+rVV10, in our DFT code (2 atoms): 23 s on 8 vCPUs (AMD EPYC 9755).", "the guest's own crystal, relaxed in PBEsol, in our DFT code (2 atoms): 19 s on 8 vCPUs (AMD EPYC 9755)."]}